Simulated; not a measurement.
{"material": "Cr on CdTe(110)", "family": "semiconductors under one contact", "design": {"semiconductor": "CdTe", "face": "(110)", "contact": "Cr"}, "name": "Cr on CdTe(110)", "semiconductor": "CdTe", "semiconductor_face": "(110)", "contact": "Cr", "contact_structure": "bcc", "contact_space_group": "Im-3m", "spin": "none, so any magnetic order is left out", "terminating_element": null, "segregated_element": null, "method": "Periodic cells of alternating semiconductor and contact, each with two interfaces and its own orientation of the contact, which takes the strain. The learned potential PET-MAD chose each cell's endings and arrangement. Our DFT code then relaxed all but the semiconductor's middle in r²SCAN (PAW, 480 eV). A barrier joins r²SCAN's Fermi level to the bulk's HSE06 band edges through the electrostatic potential in that middle, with spin–orbit coupling in the valence edge. It and the interface energy are means of the cell's two interfaces. The interface energy is against the bulk semiconductor and the strained contact, whose strain energy is the learned potential's, at the chemical potentials given, which are in the middle of any range that is left free, and against the pure element for any added atoms. That with no reservoir has each cell at the potentials that favour it least, of those that the two crystals allow. A relaxation has settled once its forces are under 0.12 eV/Å and the next step promises under 0.03 eV, or once they are under 0.35 eV/Å and two steps have gained under 0.03 eV.", "check_against_measurements": {"summary": "The calculated electron barriers were compared with 84 published values, for cleanly laid metals and a few silicides on 16 semiconductors, and their difference between two semiconductors under one contact was 0.42 eV off (root mean square), or 0.38 eV without two partly finished cases. Diamond, SiC, GaN and ZnO were then set aside, as their barriers had been 0.6 to 1.2 eV off in separate checks of changing the contact, and on the other eleven it was 0.30 eV off, against 0.58 eV for predicting none, with barriers that were 0.16 eV too low on average, and nearly 0.4 eV on ZnS, ZnTe and CdTe. The difference between two contacts on one III–V crystal was worse than predicting none, and so was that between two nitrides or other such compounds on Si or Ge. On Ge, counting a later comparison, six of the seven contacts that were calculated under 0.35 eV measure 0.49 to 0.60. The ordered alloys, InAs, GaSb, AlSb, AlP, BP, BAs, BeTe, CdSe, the polar faces of CdS, compound contacts on any of these but Si and Ge, hole barriers, interface energies and the effect of changing the face are unchecked.", "properties": {"electron barrier": {"bar": "missed, with an error in a change of 0.42 eV, against a bar of 0.40 and 1.50 for predicting no change, once two partly finished cases are counted", "least_change_taken_as_resolved": "0.45 eV"}}, "failed": {"a barrier's change between two contacts on one III–V crystal": "an error in a change of 0.22 eV, against a bar of 0.40 and 0.17 for predicting no change", "a barrier's change between two nitrides or other such compounds on Si or Ge": "an error in a change of 0.36 eV, against a bar of 0.40 and 0.26 for predicting no change"}}, "notes": ["with one cell, the barrier is that of the arrangement found, and another search could give a different one", "every interface is clean and at 0 K; the search lets the outer 3 to 4 Å of each crystal mix, which for a reactive metal can take up most or all of the contact, as that may be only 11 Å thick", "the search is short and can miss the lowest arrangement, and the barriers have no image lowering or band bending", "the k-mesh is shifted to leave out the zone's centre, so states at a band's very edge aren't sampled; a negative barrier means that the Fermi level lies in the band, and its size is rough", "VASP supplied the band edges' small steps from the k-mesh to the true extrema, and the spin–orbit shift"], "caution": "Some of these results are doubtful; see the notes after them.", "electron_barrier_eV": -0.31, "hole_barrier_eV": 1.56, "hse06_band_gap_eV": 1.24, "interface_energy_J_per_m2": 2.14, "interface_energy_with_no_reservoir_J_per_m2": 2.34, "values_are": "means over the cells", "cells_without_a_result": 0, "barrier_standard_error_eV": 0.14, "barrier_standard_error_is": "from the 0.14 eV by which such a contact's cells usually scatter", "chemical_potentials_against_the_elements_eV": {"Cd": -0.57, "Te": -0.57, "Cr": 0.0}, "cells": [{"contact_face": "(110)", "contact_strains_percent": [0.4, 0.4], "area_angstrom2": 91.3, "formula": "Cd36Cr112Te40", "electron_barrier_eV": -0.31, "hole_barrier_eV": 1.56, "interface_energy_J_per_m2": 2.14, "rough_electron_barriers_at_the_semiconductors_upper_and_lower_faces_from_the_field_in_its_middle_eV": [-0.37, -0.26], "k_mesh": [4, 2, 1], "largest_force_eV_per_angstrom": 0.092, "relaxation_settled": true, "thickest_mixed_layer_angstrom": 0.0, "contact_atoms": 112, "contact_atoms_over_3.6_angstrom_from_the_semiconductors": 80, "structure_from_the_learned_potential": {"lattice_angstrom": [[4.639, 6.561, 0.0], [-9.278, 6.561, 0.0], [0.458, -0.957, 42.871]], "species": ["Cr", "Cr", "Cr", "Cr", "Cr", "Cr", "Cr", "Cr", "Cr", "Cr", "Cr", "Cr", "Cr", "Cr", "Cr", "Cr", "Cr", "Cr", "Cr", "Cr", "Cr", "Cr", "Cr", "Cr", "Cr", "Cr", "Cr", "Cr", "Cr", "Cr", "Cr", "Cr", "Te", "Te", "Te", "Te", "Te", "Cd", "Cd", "Cd", "Cd", "Te", "Te", "Cd", "Te", "Cd", "Te", "Te", "Te", "Cd", "Cd", "Cd", "Te", "Te", "Te", "Cd", "Cd", "Cd", "Te", "Te", "Te", "Cd", "Cd", "Cd", "Te", "Te", "Te", "Cd", "Cd", "Cd", "Te", "Te", "Te", "Cd", "Cd", "Cd", "Te", "Te", "Te", "Cd", "Cd", "Cd", "Te", "Te", "Te", "Cd", "Cd", "Cd", "Te", "Te", "Te", "Cd", "Cd", "Cd", "Cd", "Cd", "Cd", "Te", "Te", "Te", "Cd", "Cd", "Cd", "Te", "Te", "Te", "Te", "Te", "Cr", "Cr", "Cr", "Cr", "Cr", "Cr", "Cr", "Cr", "Cr", "Cr", "Cr", "Cr", "Cr", "Cr", "Cr", "Cr", "Cr", "Cr", "Cr", "Cr", "Cr", "Cr", "Cr", "Cr", "Cr", "Cr", "Cr", "Cr", "Cr", "Cr", "Cr", "Cr", "Cr", "Cr", "Cr", "Cr", "Cr", "Cr", "Cr", "Cr", "Cr", "Cr", "Cr", "Cr", "Cr", "Cr", "Cr", "Cr", "Cr", "Cr", "Cr", "Cr", "Cr", "Cr", "Cr", "Cr", "Cr", "Cr", "Cr", "Cr", "Cr", "Cr", "Cr", "Cr", "Cr", "Cr", "Cr", "Cr", "Cr", "Cr", "Cr", "Cr", "Cr", "Cr", "Cr", "Cr", "Cr", "Cr", "Cr", "Cr"], "cartesian_positions_angstrom": [[1.885, 6.364, -18.585], [-5.085, 11.297, -18.557], [-0.451, 3.068, -18.528], [-0.41, 8.042, -18.516], [-2.758, 9.66, -18.509], [-0.44, 5.546, -18.5], [-2.746, 2.296, -18.503], [-5.084, 6.379, -18.495], [-7.378, 8.034, -18.507], [-2.75, 4.755, -18.48], [1.866, 3.893, -18.509], [-7.39, 5.572, -18.502], [-0.418, 0.645, -18.501], [-5.078, 3.916, -18.488], [-5.075, 8.834, -18.484], [-2.744, 7.215, -18.469], [0.731, 4.696, -16.68], [-8.563, 6.363, -16.616], [-1.64, 1.36, -16.592], [0.771, 7.169, -16.575], [2.991, 5.555, -16.575], [-3.967, 10.565, -16.562], [-3.981, 5.576, -16.535], [-6.267, 4.732, -16.485], [-1.499, 6.437, -16.478], [-6.228, 9.712, -16.498], [-1.567, 8.858, -16.485], [-3.923, 8.024, -16.483], [-6.223, 7.176, -16.463], [-3.895, 3.121, -16.447], [-1.549, 3.898, -16.445], [0.76, 2.267, -16.386], [-2.518, 5.27, -14.444], [-3.004, 9.544, -14.425], [-0.075, 8.236, -14.402], [-0.966, 2.311, -14.345], [-6.86, 8.535, -14.256], [-5.019, 11.854, -14.226], [1.384, 5.659, -14.197], [-5.472, 5.872, -14.093], [-2.198, 3.556, -11.698], [0.246, 5.031, -11.629], [-4.793, 4.892, -11.531], [-6.9, 9.772, -11.433], [-4.708, 11.564, -11.466], [-2.468, 9.887, -11.342], [-2.306, 1.837, -9.402], [-2.338, 8.065, -9.264], [-6.949, 8.153, -9.198], [-4.685, 6.479, -9.174], [0.132, 6.639, -9.269], [-0.082, 0.138, -9.155], [-4.659, 4.848, -6.913], [-4.64, 11.485, -6.977], [0.023, 4.963, -7.0], [-2.348, 9.791, -6.96], [-6.96, 9.875, -6.896], [-2.283, 3.303, -6.922], [-2.32, 8.201, -4.639], [-6.959, 8.201, -4.639], [-2.32, 1.64, -4.639], [-4.639, 6.561, -4.639], [-9.278, 6.561, -4.639], [0.0, 6.561, -4.639], [-4.639, 4.92, -2.32], [-4.639, 11.481, -2.32], [0.0, 4.92, -2.32], [-2.32, 9.841, -2.32], [-6.959, 9.841, -2.32], [-2.32, 3.28, -2.32], [-2.32, 8.201, 0.0], [-6.959, 8.201, 0.0], [-2.32, 1.64, 0.0], [-4.639, 6.561, 0.0], [-9.278, 6.561, 0.0], [0.0, 6.561, 0.0], [-4.639, 4.92, 2.32], [-4.639, 11.481, 2.32], [0.0, 4.92, 2.32], [-2.32, 9.841, 2.32], [-6.959, 9.841, 2.32], [-2.32, 3.28, 2.32], [-2.32, 8.201, 4.639], [-6.959, 8.201, 4.639], [-2.32, 1.64, 4.639], [-4.639, 6.561, 4.639], [-9.278, 6.561, 4.639], [0.0, 6.561, 4.639], [-4.635, 4.87, 6.923], [-4.705, 11.493, 7.015], [0.062, 4.963, 7.032], [-2.371, 9.896, 6.886], [-6.956, 9.824, 6.92], [-2.262, 3.377, 6.82], [0.057, 6.834, 9.109], [-0.152, 0.218, 9.126], [-4.525, 6.499, 9.168], [-6.916, 8.003, 9.184], [-2.339, 8.273, 9.251], [-2.352, 1.958, 9.283], [-2.564, 3.011, 11.932], [-6.757, 7.431, 11.949], [-2.055, 8.999, 11.956], [-4.469, 5.499, 12.118], [-4.937, 9.744, 12.176], [0.392, 3.26, 12.24], [4.308, 6.376, 12.26], [0.151, 6.84, 12.273], [-8.184, 7.949, 14.218], [-5.768, 11.176, 14.247], [-3.43, 7.026, 14.247], [-1.087, 5.404, 14.269], [-1.13, 10.377, 14.258], [-3.408, 12.023, 14.284], [-3.411, 4.558, 14.308], [-3.407, 9.557, 14.306], [-1.155, 7.881, 14.317], [-5.818, 6.228, 14.316], [1.168, 8.66, 14.332], [-1.185, 2.97, 14.367], [-5.817, 8.668, 14.355], [1.25, 6.242, 14.479], [3.421, 7.117, 14.494], [1.283, 3.863, 14.496], [-2.292, 6.238, 16.284], [-4.61, 7.882, 16.269], [-4.602, 10.352, 16.285], [-4.598, 12.809, 16.294], [0.023, 9.521, 16.297], [-2.281, 11.168, 16.296], [-2.287, 8.704, 16.295], [-4.604, 5.426, 16.294], [-2.291, 3.784, 16.319], [-6.94, 7.055, 16.313], [-6.915, 9.52, 16.318], [0.04, 2.158, 16.352], [0.02, 7.049, 16.343], [0.024, 4.599, 16.358], [2.342, 7.905, 16.393], [2.374, 5.436, 16.414], [-8.087, 7.881, 18.329], [-5.762, 11.169, 18.33], [1.188, 3.782, 18.357], [-1.131, 2.972, 18.359], [3.517, 7.075, 18.364], [1.185, 6.243, 18.361], [-1.137, 5.427, 18.345], [-3.454, 4.609, 18.329], [1.182, 8.709, 18.346], [-1.139, 7.885, 18.331], [-3.451, 7.061, 18.318], [-5.766, 6.246, 18.318], [-1.133, 10.35, 18.317], [-3.449, 9.522, 18.314], [-5.761, 8.704, 18.322], [-3.448, 11.982, 18.327], [0.029, 2.144, 20.347], [2.348, 5.423, 20.347], [0.026, 4.606, 20.356], [-2.293, 3.788, 20.35], [2.347, 7.886, 20.355], [0.025, 7.068, 20.352], [-2.294, 6.245, 20.345], [-4.61, 5.424, 20.339], [0.027, 9.528, 20.345], [-2.291, 8.705, 20.334], [-4.61, 7.884, 20.334], [-6.927, 7.062, 20.333], [-2.29, 11.165, 20.334], [-4.608, 10.342, 20.332], [-6.928, 9.522, 20.337], [-4.609, 12.803, 20.341], [-1.137, 2.966, 22.357], [1.184, 6.246, 22.356], [-1.137, 5.428, 22.363], [-3.452, 4.609, 22.366], [1.188, 8.717, 22.356], [-1.135, 7.888, 22.356], [-3.452, 7.065, 22.351], [-5.768, 6.244, 22.353], [-1.133, 10.344, 22.351], [-3.454, 9.523, 22.347], [-5.775, 8.695, 22.332], [-8.094, 7.88, 22.343], [-3.447, 11.989, 22.333], [-5.775, 11.161, 22.344], [1.175, 3.774, 22.332], [3.504, 7.068, 22.334]]}, "structure_relaxed_in_r2scan": {"lattice_angstrom": [[4.639, 6.561, 0.0], [-9.278, 6.561, 0.0], [0.477, -0.884, 42.771]], "species": ["Cr", "Cr", "Cr", "Cr", "Cr", "Cr", "Cr", "Cr", "Cr", "Cr", "Cr", "Cr", "Cr", "Cr", "Cr", "Cr", "Cr", "Cr", "Cr", "Cr", "Cr", "Cr", "Cr", "Cr", "Cr", "Cr", "Cr", "Cr", "Cr", "Cr", "Cr", "Cr", "Te", "Te", "Te", "Te", "Te", "Cd", "Cd", "Cd", "Cd", "Te", "Te", "Cd", "Te", "Cd", "Te", "Te", "Te", "Cd", "Cd", "Cd", "Te", "Te", "Te", "Cd", "Cd", "Cd", "Te", "Te", "Te", "Cd", "Cd", "Cd", "Te", "Te", "Te", "Cd", "Cd", "Cd", "Te", "Te", "Te", "Cd", "Cd", "Cd", "Te", "Te", "Te", "Cd", "Cd", "Cd", "Te", "Te", "Te", "Cd", "Cd", "Cd", "Te", "Te", "Te", "Cd", "Cd", "Cd", "Cd", "Cd", "Cd", "Te", "Te", "Te", "Cd", "Cd", "Cd", "Te", "Te", "Te", "Te", "Te", "Cr", "Cr", "Cr", "Cr", "Cr", "Cr", "Cr", "Cr", "Cr", "Cr", "Cr", "Cr", "Cr", "Cr", "Cr", "Cr", "Cr", "Cr", "Cr", "Cr", "Cr", "Cr", "Cr", "Cr", "Cr", "Cr", "Cr", "Cr", "Cr", "Cr", "Cr", "Cr", "Cr", "Cr", "Cr", "Cr", "Cr", "Cr", "Cr", "Cr", "Cr", "Cr", "Cr", "Cr", "Cr", "Cr", "Cr", "Cr", "Cr", "Cr", "Cr", "Cr", "Cr", "Cr", "Cr", "Cr", "Cr", "Cr", "Cr", "Cr", "Cr", "Cr", "Cr", "Cr", "Cr", "Cr", "Cr", "Cr", "Cr", "Cr", "Cr", "Cr", "Cr", "Cr", "Cr", "Cr", "Cr", "Cr", "Cr", "Cr"], "cartesian_positions_angstrom": [[1.887, 6.331, -18.525], [-5.092, 11.262, -18.504], [-0.452, 3.036, -18.488], [-0.414, 7.99, -18.492], [-2.775, 9.617, -18.495], [-0.439, 5.513, -18.488], [-2.752, 2.256, -18.469], [-5.097, 6.333, -18.488], [-7.378, 7.99, -18.474], [-2.755, 4.723, -18.476], [1.872, 3.867, -18.474], [-7.398, 5.518, -18.478], [-0.423, 0.6, -18.467], [-5.091, 3.875, -18.452], [-5.082, 8.797, -18.464], [-2.75, 7.179, -18.449], [0.736, 4.684, -16.612], [-8.558, 6.325, -16.588], [-1.594, 1.351, -16.53], [0.742, 7.16, -16.569], [2.999, 5.514, -16.54], [-3.955, 10.468, -16.562], [-3.946, 5.544, -16.541], [-6.258, 4.685, -16.531], [-1.527, 6.361, -16.538], [-6.24, 9.642, -16.49], [-1.581, 8.805, -16.454], [-3.907, 7.95, -16.526], [-6.235, 7.132, -16.516], [-3.896, 3.088, -16.5], [-1.582, 3.881, -16.47], [0.748, 2.238, -16.445], [-2.509, 5.328, -14.428], [-3.086, 9.37, -14.379], [0.023, 8.331, -14.359], [-0.899, 2.44, -14.355], [-6.901, 8.405, -14.259], [-4.978, 11.787, -14.235], [1.494, 5.76, -14.196], [-5.456, 5.797, -14.158], [-2.263, 3.623, -11.731], [0.226, 5.054, -11.639], [-4.838, 4.902, -11.508], [-6.945, 9.766, -11.519], [-4.69, 11.482, -11.448], [-2.446, 9.784, -11.422], [-2.3, 1.84, -9.409], [-2.328, 8.036, -9.245], [-6.983, 8.158, -9.217], [-4.712, 6.492, -9.185], [0.155, 6.609, -9.29], [-0.101, 0.095, -9.204], [-4.66, 4.855, -6.897], [-4.642, 11.484, -6.958], [0.025, 4.959, -6.971], [-2.349, 9.789, -7.001], [-6.962, 9.859, -6.944], [-2.286, 3.294, -6.966], [-2.32, 8.201, -4.639], [-6.959, 8.201, -4.639], [-2.32, 1.64, -4.639], [-4.639, 6.561, -4.639], [-9.278, 6.561, -4.639], [0.0, 6.561, -4.639], [-4.639, 4.92, -2.32], [-4.639, 11.481, -2.32], [0.0, 4.92, -2.32], [-2.32, 9.841, -2.32], [-6.959, 9.841, -2.32], [-2.32, 3.28, -2.32], [-2.32, 8.201, 0.0], [-6.959, 8.201, 0.0], [-2.32, 1.64, 0.0], [-4.639, 6.561, 0.0], [-9.278, 6.561, 0.0], [0.0, 6.561, 0.0], [-4.639, 4.92, 2.32], [-4.639, 11.481, 2.32], [0.0, 4.92, 2.32], [-2.32, 9.841, 2.32], [-6.959, 9.841, 2.32], [-2.32, 3.28, 2.32], [-2.32, 8.201, 4.639], [-6.959, 8.201, 4.639], [-2.32, 1.64, 4.639], [-4.639, 6.561, 4.639], [-9.278, 6.561, 4.639], [0.0, 6.561, 4.639], [-4.645, 4.855, 6.898], [-4.702, 11.481, 6.989], [0.056, 4.973, 7.019], [-2.376, 9.856, 6.952], [-6.967, 9.807, 6.971], [-2.264, 3.358, 6.867], [0.043, 6.814, 9.179], [-0.152, 0.164, 9.176], [-4.564, 6.423, 9.231], [-6.926, 7.97, 9.142], [-2.381, 8.226, 9.274], [-2.346, 1.934, 9.284], [-2.502, 3.104, 11.957], [-6.725, 7.405, 11.996], [-2.019, 9.078, 11.988], [-4.738, 5.179, 12.02], [-4.921, 9.755, 12.156], [0.441, 3.228, 12.161], [4.351, 6.347, 12.23], [0.125, 6.904, 12.254], [-8.144, 7.96, 14.271], [-5.766, 11.205, 14.305], [-3.431, 7.073, 14.338], [-1.122, 5.463, 14.309], [-1.155, 10.382, 14.316], [-3.43, 12.069, 14.337], [-3.44, 4.631, 14.318], [-3.43, 9.573, 14.322], [-1.141, 7.912, 14.365], [-5.742, 6.27, 14.336], [1.19, 8.709, 14.349], [-1.149, 3.013, 14.342], [-5.78, 8.707, 14.35], [1.219, 6.257, 14.462], [3.458, 7.117, 14.46], [1.243, 3.889, 14.435], [-2.297, 6.273, 16.267], [-4.601, 7.916, 16.267], [-4.6, 10.388, 16.271], [-4.595, 12.844, 16.298], [0.029, 9.56, 16.281], [-2.266, 11.197, 16.273], [-2.282, 8.742, 16.3], [-4.602, 5.452, 16.289], [-2.289, 3.814, 16.292], [-6.934, 7.099, 16.293], [-6.913, 9.555, 16.305], [0.039, 2.185, 16.3], [0.024, 7.084, 16.327], [0.02, 4.639, 16.317], [2.331, 7.942, 16.333], [2.38, 5.46, 16.372], [-8.079, 7.916, 18.29], [-5.758, 11.2, 18.3], [1.194, 3.81, 18.314], [-1.128, 3.0, 18.314], [3.521, 7.11, 18.319], [1.192, 6.277, 18.318], [-1.13, 5.454, 18.307], [-3.445, 4.637, 18.294], [1.187, 8.743, 18.304], [-1.135, 7.919, 18.296], [-3.448, 7.093, 18.294], [-5.761, 6.277, 18.287], [-1.127, 10.383, 18.294], [-3.441, 9.558, 18.29], [-5.758, 8.738, 18.288], [-3.442, 12.016, 18.293], [0.039, 2.177, 20.302], [2.357, 5.455, 20.292], [0.033, 4.64, 20.305], [-2.283, 3.815, 20.295], [2.352, 7.92, 20.304], [0.036, 7.101, 20.303], [-2.288, 6.277, 20.296], [-4.605, 5.458, 20.292], [0.034, 9.561, 20.299], [-2.284, 8.734, 20.287], [-4.6, 7.916, 20.292], [-6.922, 7.098, 20.285], [-2.282, 11.199, 20.291], [-4.596, 10.373, 20.291], [-6.922, 9.555, 20.297], [-4.601, 12.84, 20.297], [-1.12, 2.995, 22.296], [1.197, 6.282, 22.295], [-1.122, 5.459, 22.289], [-3.44, 4.639, 22.309], [1.202, 8.748, 22.294], [-1.123, 7.918, 22.299], [-3.446, 7.096, 22.289], [-5.76, 6.276, 22.294], [-1.126, 10.373, 22.286], [-3.44, 9.553, 22.29], [-5.762, 8.731, 22.282], [-8.081, 7.916, 22.299], [-3.439, 12.021, 22.284], [-5.759, 11.195, 22.292], [1.195, 3.813, 22.278], [3.515, 7.096, 22.283]]}}], "notes_on_the_results": {"notes": ["in cell 1 the two interfaces together are rich in the semiconductor's anions, as the search could choose among a face's endings and add atoms; a real contact with fewer to draw on could have another barrier", "at electron barriers under 0.12 eV the Fermi level is inside r²SCAN's own conduction band, whose electrons may hold the barrier up", "the search could add or remove atoms at the chemical potentials given, as if from a reservoir, and the interface energy includes what that gained; had the two crystals been their only source, with pure elements left over, the same cells would give 2.34 J/m², or less if those elements reacted in turn", "the calculated gap is 0.2 to 0.4 eV narrower than the measured one"]}, "run_times": ["structure search with the learned potential PET-MAD, 5 runs (133 to 207 atoms): 750 to 1,463 s each on 16 vCPUs (AMD EPYC, Intel Xeon).", "r²SCAN relaxation in our DFT code (188 atoms): 879 s on 60 vCPUs (Intel Xeon).", "r²SCAN single point in our DFT code (188 atoms): 811 s on 60 vCPUs (Intel Xeon)."]}